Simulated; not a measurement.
{"material": "amorphous Bi₂₈Ti₇Te₆₅ oxide", "nominal_atomic_percent": {"Bi": 9.79, "O": 65.03, "Te": 22.73, "Ti": 2.45}, "how_its_cells_were_made": "The learned potential PET-MAD-S 1.6 cooled 6 melts of about 102 atoms (starting temperature 3400 to 4100 K) at 75 to 89 K/ps, with its pressure corrected to DFT's, to 45% of their starting temperature, and then to 300 K in a few ps. VASP, in r²SCAN+rVV10 without spin, then relaxed each glass's atoms and volume at 0 K. Springs kept the hot anions from pairing. So fast a quench leaves more disorder than a real glass has, and the composition may really crystallise or unmix.", "cell": "Number 4 of 6. One cell's values scatter about the glass's.", "atoms_in_the_cell": {"Bi": 10, "O": 67, "Te": 23, "Ti": 3}, "structure": {"method": "A learned potential's quench, last relaxed in r²SCAN+rVV10 by our DFT code.", "cubic_cell_side_angstrom": 11.925, "positions_angstrom": {"Bi": [[0.95, 10.23, 2.92], [8.9, 9.98, 0.91], [1.45, 10.64, 10.01], [11.36, 4.63, 0.38], [2.62, 2.61, 2.25], [11.66, 6.61, 3.63], [11.74, 10.21, 6.6], [7.31, 5.84, 10.4], [9.65, 2.16, 9.94], [3.18, 3.95, 6.63]], "O": [[11.74, 3.04, 6.41], [11.27, 3.77, 10.13], [10.7, 0.83, 11.34], [5.11, 2.84, 6.35], [0.53, 9.34, 1.02], [5.12, 8.99, 10.82], [1.14, 5.13, 2.72], [7.4, 4.17, 1.82], [7.61, 9.19, 4.74], [4.43, 2.82, 3.5], [6.43, 3.93, 11.08], [3.54, 10.02, 4.89], [8.95, 4.55, 9.31], [10.92, 1.36, 4.2], [5.58, 8.48, 5.96], [8.76, 6.01, 0.1], [4.0, 5.58, 4.91], [8.56, 11.88, 8.78], [2.69, 0.36, 2.41], [3.71, 4.95, 2.06], [3.34, 11.42, 9.16], [0.6, 11.84, 8.27], [7.6, 1.57, 10.61], [9.38, 7.1, 8.92], [2.26, 9.15, 8.58], [5.77, 1.06, 8.52], [10.06, 8.81, 11.45], [5.81, 6.52, 0.14], [7.79, 10.72, 11.16], [2.84, 11.87, 11.65], [1.59, 2.56, 4.3], [9.02, 9.56, 7.32], [8.92, 11.18, 3.57], [2.81, 6.74, 7.32], [1.11, 5.93, 5.31], [1.72, 1.58, 10.1], [11.38, 11.51, 1.81], [4.44, 4.35, 8.43], [9.12, 3.11, 11.87], [9.66, 8.48, 2.48], [11.22, 6.28, 10.67], [3.64, 0.92, 4.98], [7.02, 6.28, 4.62], [7.13, 8.73, 1.19], [0.88, 8.37, 6.38], [9.6, 11.87, 6.12], [4.96, 7.28, 2.81], [6.49, 10.32, 8.73], [1.33, 8.02, 3.46], [6.52, 7.54, 8.82], [0.06, 2.44, 1.46], [5.5, 0.25, 2.84], [5.35, 11.89, 10.99], [9.93, 5.1, 2.42], [1.3, 8.17, 10.73], [7.66, 1.69, 6.62], [11.2, 9.84, 4.39], [3.13, 6.55, 9.86], [1.83, 4.28, 8.78], [0.03, 6.74, 1.2], [1.42, 11.37, 5.59], [9.48, 7.66, 5.13], [4.37, 1.72, 0.8], [2.51, 1.85, 7.4], [11.25, 9.24, 8.93], [5.78, 11.29, 5.42], [1.75, 4.86, 0.1]], "Te": [[5.24, 8.86, 8.92], [9.45, 8.95, 9.31], [5.37, 8.21, 0.76], [8.31, 5.85, 1.93], [5.39, 1.43, 4.35], [7.93, 11.18, 7.17], [7.59, 7.54, 5.85], [10.67, 5.37, 9.1], [5.48, 9.68, 4.49], [6.44, 2.6, 7.72], [2.22, 6.09, 1.48], [2.3, 7.39, 5.52], [3.27, 4.62, 9.91], [10.62, 1.19, 1.28], [7.26, 2.75, 0.34], [0.91, 1.84, 8.42], [1.62, 7.4, 8.84], [5.13, 5.5, 3.44], [11.8, 3.15, 4.6], [9.09, 0.84, 4.53], [4.16, 11.84, 1.3], [3.19, 11.44, 6.18], [3.79, 0.96, 10.26]], "Ti": [[6.94, 11.78, 10.08], [11.8, 8.1, 11.87], [9.5, 9.21, 4.06]]}}, "density": {"method": "The volume that VASP's r²SCAN+rVV10 gave after the learned potential's quench.", "known_error": "It was 4% from the measured density (root mean square) in 45 oxide glasses and dense films.", "g_per_cm3": 6.11}, "thermal_conductivity": {"method": "Calculated by the harmonic theory of Allen and Feldman, in r²SCAN+rVV10 without spin, by our plane-wave PAW DFT code. That relaxed the cell's atoms again at its volume, to 0.003 eV/Å, and found its force constants by perturbation theory, at 500 eV and Γ. They were interpolated to 4×4×4 wavevectors, with the long-ranged forces of the Born charges. A mode's diffusivity sums its couplings to the others by the heat flux, and we gave that sum's delta function a Gaussian's standard deviation of 0.86 meV, which is four spacings of the lower half of the modes. The modes have Bose–Einstein statistics, and the structure is frozen at every temperature. Anharmonicity, the long free paths of sound waves, any electrons' heat and a film's interfaces are left out.", "known_error": "It usually reads low, and it failed its check on films. For about 55 bulk oxide glasses at room temperature, it gave a median 0.8 of the measured value, and 0.65 to 1.1 for eight in ten. About a quarter of those were measured as diffusivities, which we multiplied by our own heat capacities. For 19 oxide and nitride films the median was 0.8 too, but that range was 0.5 to 1.6, and it predicted the changes between one laboratory's films no better than assuming none. In–Zn and In–Ga–Zn oxides read 0.45 to 0.75, and no oxide of Hf or Zr could be checked. Other temperatures are nearly unchecked, and the cold values can be much lower still, as Si₃N₄'s was at 100 K.", "cautions": ["Some of these results are doubtful; see the notes after them."], "at_300_k_w_per_m_k": 0.45, "along_x_y_and_z_at_300_k_w_per_m_k": [0.414, 0.445, 0.491], "by_temperature_w_per_m_k": {"100 K": 0.258, "150 K": 0.331, "200 K": 0.383, "250 K": 0.422, "300 K": 0.45, "400 K": 0.486, "500 K": 0.507, "600 K": 0.519}, "notes_on_the_results": {"cautions": ["In this cell, some interpolated modes away from Γ are imaginary, and are left out."]}}, "dielectric_response": {"method": "Perturbation theory in r²SCAN+rVV10 by our DFT code, on a shifted 2×2×2 mesh, with the ions' part from the harmonic modes at Γ. One soft mode can dominate that part in a cell.", "known_error": "These weren't themselves checked against measurements. In 356 oxide cells both constants were a median 2% above those of a method in VASP, whose static constant erred by about 25% against measured oxides. That one was 1.6 to 1.8 times too high for five of nine films with much La or Zr, and only 0.4 to 0.6 of the four highest measured constants, those of Nb₂O₅, SrTa₂O₆, LaLuO₃ and a bismuth borate.", "electronic_dielectric_constant": 4.59, "static_dielectric_constant": 24.9, "mean_born_charges_e": {"Bi": 4.42, "O": -2.24, "Te": 3.98, "Ti": 4.75}}, "run_times": ["r²SCAN+rVV10 relaxation, perturbation theory with a field and Allen–Feldman sums in our DFT code (103 atoms): 961 s on 16 vCPUs (AMD EPYC)."]}